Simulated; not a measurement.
{"formula": "V5O12", "space_group": "C2", "property": "magnetic ground state among collinear orders", "method": {"name": "r²SCAN+U (U = 1 eV on V)", "program": "dft", "known_error": "On oxides and halides with a U in our tests, it told rightly whether a magnet has a net moment or is an antiferromagnet in 158 of 184, missed measured ordered moments by 0.3 μB on average, and gave an order to 10 of 11 that really have none. Its competing phases and elements may have used any of our builds. Put on one zero, their energies agreed within 0.13 meV per atom in nine of ten, but about one magnetic run in fifty ended in another state."}, "notes": ["The moments are spins alone, and a site's is that within a sphere whose radius is about 0.4 of its atom's shortest bond.", "A label such as V1 counts that element's sites, in the structure's order.", "A U can give moments to a compound with one d electron that really has none, as it does the metal SrVO₃, and VO₂, whose ions really pair."], "caution": "Some of these results are doubtful; see the notes after them.", "structure": {"cell": {"a": 5.37, "b": 8.171, "c": 8.945, "beta": 95.15}, "sites": [["V", "2a", 0, 0, 0], ["V", "2a", 0, 0.3849, 0], ["V", "2b", 0, 0.8193, 0.5], ["V", "4c", 0.2083, 0.1686, 0.2809], ["O", "4c", 0.048, 0.1911, 0.8678], ["O", "4c", 0.0487, 0.6859, 0.3569], ["O", "4c", 0.1141, 0.0131, 0.3745], ["O", "4c", 0.166, 0.5182, 0.888], ["O", "4c", 0.1779, 0.331, 0.4018], ["O", "4c", 0.1841, 0.862, 0.8965]], "relaxed_in": "r²SCAN+U (U = 1 eV on V)", "starting_structure": "a calculated one from the Alexandria database"}, "values": {"magnetic_order": "ferromagnetic", "kind_of_order_is_decided_in_this_method": false, "net_moment_μB_per_formula_unit": 1.0, "magnetisation_T": 0.06, "site_moments_μB": {"V1": 0.68, "V2": 0.2, "O6": -0.06}, "list_of_orders": [{"order": "parallel spins", "energy_meV_per_magnetic_atom": 0}, {"order": "spins opposed in none of the V1–V1 pairs at 4.89 Å and all at 8.95 Å", "energy_meV_per_magnetic_atom": 0.0}, {"order": "spins opposed in all of the V1–V1 pairs at 4.89 Å and none at 8.95 Å", "energy_meV_per_magnetic_atom": 3.9}, {"order": "spins opposed in all of the V1–V1 pairs at 4.89 Å and half at 8.95 Å", "energy_meV_per_magnetic_atom": 3.9}]}, "ground_state": {"method": "r²SCAN+U", "program": "dft", "energy_above_hull_meV_per_atom": 109}, "notes_on_the_results": {"notes": ["By their coarse meshes of k-points, the list's energies can be several meV off.", "Another structure of this formula, one from the Materials Project in space group P2_1/c, lies 81 meV per atom below the crystal.", "The magnetic order is undecided, since the lowest states are too close to rank with confidence. One of them has opposed spins and no net moment, and the values are for another.", "This is the lowest state found from eight collinear starts. The list's distances and energies, per magnetic atom, are from rougher runs with fewer k-points, on the structure relaxed from parallel spins. With the full k-points, and relaxed only where that promised a gain, the best other state lies within 0.1 meV per magnetic atom of it. The list leaves out further states, from +3.9 up. The atoms that count as magnetic here are 1/5 of the V.", "The electrons with a U may settle in several states, and this is the lowest that a search found in this cell."]}}